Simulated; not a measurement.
{"formula": "CuH3IO6·H2O", "space_group": "P2_12_12_1", "property": "refractive index and optical absorption", "method": {"name": "r²SCAN+rVV10 by independent particles, moved to HSE06's gap, without excitons, local fields, phonons or spin–orbit coupling", "program": "dft", "known_error": "We have no test on magnets, and in our tests on 54 other crystals with direct gaps over 1.2 eV, it missed the refractive index measured below the gap by 3% on average."}, "notes": ["The onsets share the error of HSE06's gap. In our tests on nine magnetic oxides of copper, HSE06's gap was always wider than the measured one, by 1.4 eV on average.", "Coordinates of k are in the reciprocal axes of the conventional cell.", "The remaining notes are on the crystal's structure and ground state.", "Without a U, the gap in r²SCAN+rVV10 of a compound with moments on an open d shell can be several times too narrow.", "r²SCAN+rVV10 can choose the wrong magnetic order, or give one to a crystal that really has none."], "caution": "Some of these results are doubtful; see the notes after them.", "structure": {"cell": {"a": 5.268, "b": 6.155, "c": 15.724}, "sites": [["Cu", "4a", 0.1558, 0.1358, 0.0627], ["H", "4a", 0.0216, 0.7174, 0.0866], ["H", "4a", 0.0619, 0.2853, 0.5029], ["H", "4a", 0.0337, 0.0449, 0.6698], ["H", "4a", 0.074, 0.0828, 0.2656], ["H", "4a", 0.1105, 0.429, 0.6649], ["I", "4a", 0.2089, 0.2032, 0.8464], ["O", "4a", 0.0009, 0.451, 0.8817], ["O", "4a", 0.0096, 0.6198, 0.329], ["O", "4a", 0.0767, 0.5342, 0.6179], ["O", "4a", 0.1115, 0.0609, 0.3279], ["O", "4a", 0.1051, 0.2262, 0.7369], ["O", "4a", 0.0813, 0.7954, 0.0362], ["O", "4a", 0.1673, 0.8055, 0.4593]], "relaxed_in": "r²SCAN+rVV10", "starting_structure": "a calculated one from the Materials Project"}, "values": {"refractive_index_at_long_wavelengths": 1.76, "electronic_permittivity": 3.09, "refractive_index_at_589_nm": 1.79, "refractive_index_at_589_nm_by_polarisation": {"along a": 1.8, "along b": 1.71, "along c": 1.85}, "birefringence_at_long_wavelengths": 0.132, "birefringence_at_589_nm": 0.145, "abbe_number": 34, "onset_of_direct_absorption_at_1_per_μm_eV": 3.88, "onset_above_band_gap_eV": 0.02, "onset_of_direct_absorption_at_10_per_μm_eV": 4.4, "direct_absorption_at_589_nm_per_μm": 0, "efficiency_of_an_ideal_solar_cell_0.5_μm_thick_by_direct_absorption_percent": 0.1}, "ground_state": {"method": "r²SCAN+rVV10", "program": "dft", "energy_above_hull_meV_per_atom": 27, "magnetic_order": "antiferromagnetic"}, "notes_on_the_results": {"notes": ["Every transition is moved up by 2.47 eV, which makes the least direct gap 3.87 eV, as in HSE06. That is also its band gap, to within 0.02 eV.", "The transition across r²SCAN+rVV10's least direct gap, at the zone-boundary point k = (0.5, 0, 0), is forbidden or nearly so: its Kane energy 2|p|²/m is under 0.01 eV. No transition at that point up to 3.0 eV higher has a mean Kane energy of 1 eV.", "The polarisations' onsets lie close together: their spread, from where one reaches 1 per μm to where all do, is 0.01 eV.", "Up to 11 eV, the mean ε₂, smoothed by 0.1 eV, has peaks of 1.6 at 4.5 eV, 1.2 at 5.8 eV and 1.9 at 7.2 eV.", "The shift exceeds the gap that it corrects, so the strength of the absorption near the edge is uncertain. Where that absorption is strong, the index is uncertain too, even at long wavelengths. In a magnet one shift for all transitions is crude, and those within an ion's own shell, which colour many such crystals, are missing. Local fields would lower the index and the absorption most for light polarised perpendicular to its chains. If p, d or f levels of I form a band edge, spin–orbit coupling mixes them, which can brighten a weak or forbidden transition, though not one that parity forbids."]}, "run_times": {"this_property": ["HSE06 single point with band energies (56 atoms, 18 k-points, bands at 6 k-points, spin-polarised): 98 s on 32 vCPUs (AMD EPYC).", "r²SCAN+rVV10 single point with independent-particle optics (56 atoms, 72 k-points, 295 bands, k·p interpolation between the k-points, spin-polarised): 4.1 min on 16 vCPUs (AMD EPYC).", "r²SCAN+rVV10 single point with independent-particle optics (56 atoms, 72 k-points, 1 k-point for the optics, 66 empty bands, spin-polarised): 3.6 min on 16 vCPUs (AMD EPYC).", "Together these used 2.9 vCPU-hours."]}}